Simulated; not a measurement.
{"fragment": "star-C4", "formula": "C4", "abbreviations": {"star-C4": "three bare carbon atoms around a fourth, C4"}, "face": "CoAl(110)", "about": "Part of a survey of atoms and small clusters of C, B, Si and P, some with N or O, which a precursor or co-reactant might leave in the thermal atomic layer deposition of CoAl on itself. The slab was cut from the crystal at rev-vdW-DF2's lattice (a = 2.839 Å), and is 6.2 Å thick, with its lowest 50% of atoms held and Al and Co outermost. It's the face that NiAl and RhAl have lowest in rev-vdW-DF2, and its surface energy is 5% above that of CoAl's own lowest, (210), at the middle of the film's range of chemical potentials. In rev-vdW-DF2's tests of this slab with Cl, CO and an adatom, a finer k-mesh than the energies' moved an energy of adsorption by up to 0.02 eV (0.8%), a wider cell (where the site was the same) by 0.006 eV (0.3%), and more held layers by 0.04 eV (1.9%), where the percentages are of those energies' mean size. The clean slab has no moment in rev-vdW-DF2, but r²SCAN+rVV10 has a magnetic state that is 41 meV an atom lower, which isn't used.", "method": "Plane-wave PAW DFT. rev-vdW-DF2 made the structures and vibrations, from starts that learned potentials proposed, and r²SCAN+rVV10, optB88-vdW and RPBE are single points on those structures. optB88-vdW is close kin to rev-vdW-DF2, so their agreement shows little, and RPBE has no dispersion, so it binds large fragments too weakly. A star marks what is adsorbed. Each fragment is alone in its cell on a clean face, where a film that grows is crowded and rough. Energies are electronic, with no zero-point energy unless they say so. The slab is Al32Co32, with its lowest 32 atoms held, in a cell of 0.91 nm² by 20 Å, with a dipole correction. Its k-mesh is 2×2 shifted for structures and 3×3 shifted for energies, which are extrapolated from a Gaussian smearing of 0.2 eV. Each energy had a search for lower electronic states. rev-vdW-DF2's also tested for a magnet, and the other methods have spin only where it found one. Free molecules and solids were relaxed in rev-vdW-DF2 too, in cells and meshes of their own, and each method has one cutoff for them and the slab. Atoms count as bonded within 1.22 times the sum of their covalent radii plus 0.1 Å, and hollows of different stacking aren't told apart. Wavenumbers are with the slab held still, so by the reduced mass the stretch of a bond to one of its atoms is too low, by up to about half where that atom is much the lighter.", "search": "The learned potential PET-MAD relaxed 112 starts, which were made by docking it at random sites. It then tried 64 changes to the lowest. Another learned potential relaxed 144 more starts. DFT relaxed 2 of the proposed structures.", "known_errors": ["Against 9 binding energies of H, O and small molecules on Ru, Rh and Ir, derived from measurements, the mean absolute error was 0.33 eV (29% of the mean size) in rev-vdW-DF2, 0.49 (43%) in r²SCAN+rVV10, 0.33 (29%) in optB88-vdW and 0.29 (25%) in RPBE. In rev-vdW-DF2, all of them were too strong. RPBE's error is mostly that of NH₃ and two alkanes, which it binds too weakly or not at all. In rev-vdW-DF2, 7 differences between them of over 0.2 eV (0.61 on average) were 25% off, and 100% had the right sign. So rev-vdW-DF2 missed our pass mark (0.2 eV and 25%, with differences under 50% off and 85% right in sign). Trends between faces are barely tested. No measured case had a halogen, a precursor or a large ligand, or was on Mo or a compound.", "No measured case had B, Si, P, a bare cluster or a C–C scission, and the error in an energy of formation grows with each atom.", "A random 75 early fragments were searched again, about three times as hard and from another seed. In rev-vdW-DF2 that found a state over 0.1 eV lower (3% of a mean formation energy) in 6 of them, by at most 0.8 eV. The larger ones among them had had about 50 to 65 starts on PET-MAD, where later ones have 112."], "first_starts_that_became_something_else_on_PET-MAD": {"CCCC*": 17, "cyclo[C(C)CC]*": 13}, "formation_energy_eV": {"reaction": "4 CH4(g) → star-C4* + 8 H2(g)", "rev-vdW-DF2": 7.84, "r²SCAN+rVV10": 8.39, "optB88-vdW": 7.99, "RPBE": 9.04, "range": "1.20 eV, 14% of their mean size (0.55 eV without RPBE)", "signs": "agree"}, "formation_energy_per_atom_eV": {"rev-vdW-DF2": 1.96, "r²SCAN+rVV10": 2.1, "optB88-vdW": 2.0, "RPBE": 2.26}, "in_rev-vdW-DF2": {"bonded": "C to 2 Al and 2 Co (×2); C to 1 Co; C to 2 Al and 1 Co", "bonds_to_the_slab_Å": {"C1–Co(s)": [1.83, 1.92], "C1–Al(s)": [2.28, 2.51], "C2–Co(s)": [2.0], "C3–Co(s)": [1.83, 1.92], "C3–Al(s)": [2.28, 2.51], "C4–Co(s)": [1.85], "C4–Al(s)": [2.05, 2.05]}, "own_bonds_Å": {"C1–C2": 1.48, "C2–C3": 1.48, "C2–C4": 1.48}, "bader_charge_e": -2.77, "bader_charges_e": {"C1": -0.79, "C2": -0.06, "C3": -0.79, "C4": -1.14}, "work_function_eV": {"clean": 5.0, "with_it": 5.11}, "d_band_centre_of_the_bonded_atoms_when_clean_eV": -0.72, "moment_of_the_cell_μB": 0.62, "largest_move_of_a_slab_atom_Å": 0.28, "wavenumbers_cm-1": "236 309 384 444 479 521 548 566 638 926 969 1033", "poses_and_their_eV_above_it_on_the_structures_mesh": [["C to 2 Al and 2 Co (×2); C to 1 Co; C to 2 Al and 1 Co", 0.0], ["C to 1 Al and 2 Co; C to 1 Al; C to 2 Al and 1 Co; C to 1 Al and 1 Co", 0.65]], "structure_Å": "C1 0.00 0.00 1.10; C2 -1.30 -0.64 1.42; C3 -1.47 -2.08 1.10; C4 -2.47 0.19 1.07; Al(s) -1.32 1.42 -0.10; Al(s) 1.93 -1.23 0.08; Co(s) 1.00 1.03 -0.04; Co(s) -0.47 -1.23 -0.31; Al(s) -3.24 -1.30 -0.10; Al(s) 0.34 -3.49 0.08; Co(s) -2.10 -3.36 -0.04; Co(s) -3.69 1.05 -0.02"}, "doubts": ["Some of these results are doubtful; see the notes after them."], "notes_on_the_results": {"doubts": ["It has a moment, but r²SCAN+rVV10 would make the whole slab a magnet. So that method ran without spin, and its energy includes rev-vdW-DF2's change with spin, of -0.01 eV.", "It had the program's warning on its electronic state: unconfirmed state."]}, "run_times": ["a search for a fragment's poses with the learned potential PET-MAD (68 atoms): 308 s on 16 vCPUs (AMD EPYC).", "relaxations with a learned potential, and not DFT (68 atoms): 10 s on one shared H100.", "rev-vdW-DF2 relaxation of a slab, 3 runs (64 to 68 atoms): 17 to 39 s each on 16 vCPUs (AMD EPYC).", "rev-vdW-DF2 single point on a slab, with a search for lower electronic states, 4 runs (64 to 68 atoms): 13 to 301 s each on 16 vCPUs (AMD EPYC).", "r²SCAN+rVV10 single point on a slab, with a search for lower electronic states, 2 runs (64 to 68 atoms): 79 to 86 s each on 16 vCPUs (AMD EPYC).", "optB88-vdW single point on a slab, with a search for lower electronic states, 2 runs (64 to 68 atoms): 28 to 583 s each on 16 vCPUs (AMD EPYC).", "RPBE single point on a slab, with a search for lower electronic states, 2 runs (64 to 68 atoms): 27 to 843 s each on 16 vCPUs (AMD EPYC, Intel Xeon).", "rev-vdW-DF2 force constants of an adsorbate by finite differences in the DFT code (68 atoms): 459 s on 16 vCPUs (AMD EPYC)."]}